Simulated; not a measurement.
{"formula": "HfTi4Rh", "space_group": "C2/m", "property": "plasma frequency and Fermi velocity", "method": {"name": "r²SCAN", "program": "The DFT code and BoltzTraP2 26.3.1", "known_error": "In our tests on 28 metals, its plasma frequencies missed the measured ones by 13% in the median and were mostly too high, most of all in the magnets Fe and FeSn, at 1.7 and 2.6 times the measured."}, "notes": ["BoltzTraP2 interpolated the bands from 1482 irreducible k-points. The sums over the Fermi surface are at 300 K, without spin–orbit coupling. The plasma frequency is Drude's, unscreened. All electrons are taken to have one mean free path λ, which isn't calculated. Correlations that make electrons heavier are left out.", "These are the figures of the magnetic order that is given, and can change much with that order."], "caution": "The crystal's structure or ground state is in some doubt; see the notes after the results.", "structure": {"cell": {"a": 9.713, "b": 4.567, "c": 5.503, "beta": 122.64}, "sites": [["Hf", "2a", 0, 0, 0], ["Ti", "4i", 0.3002, 0, 0.6581], ["Ti", "4i", 0.3436, 0, 0.1827], ["Rh", "2c", 0, 0, 0.5]], "relaxed_in": "r²SCAN", "starting_structure": "a calculated one from the Alexandria database"}, "values": {"plasma_frequency_eV": 3.04, "rms_fermi_velocity_1e5_m_per_s": 2.8, "resistivity_times_mean_free_path_1e-16_ohm_m2": 16.3, "lowest_plasma_frequency_eV": 2.41, "highest_plasma_frequency_eV": 3.49, "resistivity_times_mean_free_path_along_best_axis_1e-16_ohm_m2": 13.3, "resistivity_times_mean_free_path_along_worst_axis_1e-16_ohm_m2": 25.9}, "ground_state": {"method": "r²SCAN", "program": "dft", "energy_above_hull_meV_per_atom": 35, "magnetic_order": "antiferromagnetic", "kind_of_order_is_decided_in_this_method": false}, "notes_on_the_results": {"notes": ["The plasma frequency is 3.49 eV along b, 3.13 at 14° from c and 2.41 at 14° from the normal to the bc plane, with a root mean square of 3.04. On their own k-mesh, these sums have 0.77 states per eV and atom at the Fermi level.", "The resistivity times λ is 13.3 × 10⁻¹⁶ Ω m² along b, 14.2 at 7° from c and 25.9 at 7° from the normal to the bc plane, with a harmonic mean of 16.3.", "The remaining notes are on the crystal's structure and ground state.", "The magnetic order is undecided, since the lowest states are too close to rank with confidence. DFT often gives a metal weak moments that the real one lacks, so this one's may not be real."]}, "run_times": {"this_property": ["r²SCAN single point with band energies, 6 runs (6 atoms, 864 k-points, spin-polarised): from 29 s (bands at 198 k-points) to 63 s (bands at 320 k-points) on 16 vCPUs (AMD EPYC), summing to 4.3 min.", "BoltzTraP2, band interpolation and Boltzmann transport, 3 runs (6 atoms): from 8 s (12 bands, 198 irreducible k-points) to 19 s (14 bands, 1,482 irreducible k-points) on 4 vCPUs (AMD EPYC), summing to 36 s.", "Together these used 72 vCPU-minutes."]}}